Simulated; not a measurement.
{"formula": "LaGa2Ge", "space_group": "P4/mmm", "property": "orbital make-up of the electronic states", "method": {"name": "r²SCAN, with Löwdin's projections of the states", "program": "our DFT code", "known_error": "In our tests on 61 crystals, our DFT code and VASP agreed within 0.05 eV on a centre and 1 point on a share nine times in ten, but another choice of orbitals often changes a share by 10 to 60% of itself, and typically moves a centre by 0.1 eV, or by 0.3 for an early metal's d and 0.7 for a metal's p."}, "notes": ["Our DFT code projects the states on free atoms' orbitals, made orthogonal by Löwdin's method, and our own script averages over energy, so counts and shares are approximate.", "A shell's centre is the mean energy of the middle 80% of its filled states, over all its element's atoms, and its marks are the means around their 10% and 90% points. Its count includes its share of the bonds, so a formally empty shell has one too.", "Energies are from the Fermi level, and states are counted down to −12 eV, or −17 for La 5d, Ga 4s, Ga 4p, Ge 4s and Ge 4p. A shell may have gaps between its marks, so its centre is a mean and needn't be a level. Weight in a distant band can pull a mark far out, and the centre too.", "Densities of states are of both spins, and are converged to about 5%, except beside narrow peaks and in dips. Those at the Fermi level are averaged over about 0.1 eV, so beside a steep edge they take in its tail.", "The rest of the states lies in shells that aren't named, such as most elements' outer s, or in no orbital, as between the atoms. Most metals' empty p shells aren't projected on, so their neighbours' counts and shares take in part of that weight.", "The d shell of La is wide enough to take in part of the neighbours' states, so its weight in the filled states and at the Fermi level can be too high.", "The f shell of La is empty in the free atom, so its count is mixed in from other states, and its weight in the filled states and at the Fermi level depends much on the projection."], "values": {"filled_shells": {"La 5d": {"electrons_per_atom": 2.5, "centre_eV": -2.76, "lower_mark_eV": -7.2, "upper_mark_eV": -0.6}, "La 4f": {"electrons_per_atom": 0.2, "centre_eV": -1.42, "lower_mark_eV": -4.9, "upper_mark_eV": -0.2}, "Ga 4s": {"electrons_per_atom": 1.2, "centre_eV": -5.62, "lower_mark_eV": -8.3, "upper_mark_eV": -2.3}, "Ga 4p": {"electrons_per_atom": 1.8, "centre_eV": -3.06, "lower_mark_eV": -10.6, "upper_mark_eV": -0.6}, "Ge 4s": {"electrons_per_atom": 1.4, "centre_eV": -7.89, "lower_mark_eV": -9.4, "upper_mark_eV": -4.0}, "Ge 4p": {"electrons_per_atom": 2.5, "centre_eV": -2.47, "lower_mark_eV": -7.8, "upper_mark_eV": -0.7}}, "states_at_the_fermi_level_per_eV_per_atom": 0.46, "mean_states_per_eV_per_atom_in_ranges_from_the_fermi_level": {"−1.5 to 0 eV": 0.49, "−0.3 to 0 eV": 0.45, "0 to 0.3 eV": 0.5, "0 to 1.5 eV": 0.49}, "shares_at_the_fermi_level_percent": {"Ga 4p": 36, "La 5d": 23, "Ge 4p": 19, "Ga 4s": 9, "La 4f": 7, "Ge 4s": 3, "the rest": 3}, "states_at_the_fermi_level_per_eV_per_atom_of_its_element": {"La 5d": 0.41, "La 4f": 0.13, "Ga 4s": 0.086, "Ga 4p": 0.33, "Ge 4s": 0.054, "Ge 4p": 0.34}}, "structure": {"cell": {"a": 4.388, "c": 4.563}, "sites": [["La", "1a", 0, 0, 0], ["Ga", "2e", 0, 0.5, 0.5], ["Ge", "1c", 0.5, 0.5, 0]], "relaxed_in": "r²SCAN", "starting_structure": "a calculated one from the Alexandria database"}, "ground_state": {"method": "r²SCAN", "program": "our DFT code", "energy_above_hull_meV_per_atom": 196, "magnetic_order": "none"}, "notes_on_the_results": {"notes": ["Within 1.5 eV of the Fermi level the density of states, per eV and atom and averaged over about 0.1 eV, is highest (0.76) at the lower end of that range. Within 1.5 eV of the Fermi level it is lowest (0.33) at −0.45 eV."]}, "run_times": {"this_property": ["Our DFT code, r²SCAN single point with density of states (4 atoms, 8×8×8 k-mesh, 15×15×15 k-mesh for the density of states): 33 s on 4 vCPUs (Intel Xeon)."]}}